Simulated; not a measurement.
{"formula": "MgSO4", "space_group": "Cmcm", "property": "surface energy and band edges", "of": {"face": "(1 1 1)", "termination": "half a plane of Mg, with O at 0.19 Å, 2 O at 1.12 Å, S at 1.44 Å and MgO at 1.76 Å beneath it as cut"}, "method": {"name": "r²SCAN on a slab, with HSE06 for the band edges that are marked so", "program": "dft", "known_error": "In our tests on ten faces, ionisation energies were on average 0.4 eV off in HSE06 and 0.8 in r²SCAN, and up to 1.1 and 1.7 too low (MgO), and seven faces' affinities 0.3 and 0.4 eV off on average, and up to 0.9 and 1.2; the surface energy is untested."}, "notes": ["The band edges are the crystal's own, and leave out the face's states in the gap.", "The cut leaves half of one plane on each side, and a face that ends in a whole plane can have very different values.", "The cut breaks 13.6 Mg–O (2.01 to 2.14 Å) bonds per nm², for the two new faces together.", "The slab is bare and stoichiometric. A learned potential (PET-OMat) chose its cut and starting positions, from which r²SCAN relaxed it, with its middle held. A reconstruction may have been missed.", "The remaining notes are on the crystal's structure and ground state.", "The gap in r²SCAN is typically 20 to 30% too narrow, by our tests."], "caution": "Some of these results are doubtful; see the notes after them.", "structure": {"cell": {"a": 5.184, "b": 7.899, "c": 6.464}, "sites": [["Mg", "4a", 0, 0, 0], ["S", "4c", 0, 0.351, 0.25], ["O", "8f", 0, 0.2493, 0.0621], ["O", "8g", 0.2346, 0.4622, 0.25]], "relaxed_in": "r²SCAN", "starting_structure": "a measured one from the Crystallography Open Database", "slab": {"atoms": 120, "thickness_A": 18.0, "surface_cell": {"a": 8.01, "b": 9.45, "gamma": 103.6}}}, "values": {"surface_energy_J_per_m2": 0.66, "ionisation_energy_eV": 8.39, "electron_affinity_eV": 1.8, "ionisation_energy_hse06_eV": 9.3, "electron_affinity_hse06_eV": 1.51, "gap_at_face_eV": 5.46, "filled_surface_states_above_valence_top_eV": 0.98, "empty_surface_states_below_conduction_bottom_eV": 0.14, "tensile_surface_stress_averaged_over_directions_N_per_m": -0.6, "outer_atoms_move_out_from_slab_middle_A": {"Mg": -0.86}}, "ground_state": {"method": "r²SCAN", "program": "dft", "energy_above_hull_meV_per_atom": 0, "magnetic_order": "none"}, "notes_on_the_results": {"notes": ["Relaxing moves Mg atoms by up to 1.1 Å, so the values are of a face that has rearranged, and may no longer end as it was cut.", "The gap is wider than any in our tests, so the band edges may be off by more than in those."]}, "run_times": {"this_property": ["The learned potential PET-OMat, first guess at the structure, which DFT may not use (12 atoms): 14 s on 4 vCPUs (AMD EPYC).", "The learned potential PET-OMat, screening and relaxations of candidate slabs, 3 runs (at most 128 atoms): from 82 s (1 face) to 9.8 min (13 faces) on 16 vCPUs (AMD EPYC), summing to 14 min.", "r²SCAN relaxation in a fixed cell, 8 runs (cell with vacuum): from 14 s (36 atoms, 12 k-points, 6 steps) to 55 s (120 atoms, 4 k-points, 7 steps) on 16 vCPUs (AMD EPYC), summing to 4.2 min.", "r²SCAN single point, 10 runs (cell with vacuum): from 10 s (48 atoms, 6 k-points) to 49 s (120 atoms, 9 k-points) on 16 vCPUs (AMD EPYC), summing to 3.6 min.", "r²SCAN single point, 5 runs: from 10 s (12 atoms, 100 k-points) to 23 s (36 atoms, 6 k-points, cell with vacuum) on 4 vCPUs (AMD EPYC), summing to 78 s.", "r²SCAN single point with band energies, 4 runs (cell with vacuum): from 46 s (72 atoms, 10 k-points, bands at 22 k-points) to 89 s (120 atoms, 9 k-points, bands at 17 k-points) on 16 vCPUs (AMD EPYC), summing to 4.2 min.", "r²SCAN single point with band energies, 2 runs (12 atoms, bands at 1 k-point): 6 s (48 k-points) and 7 s (64 k-points) on 4 vCPUs (AMD EPYC).", "HSE06 single point with band energies (12 atoms, 48 k-points, bands at 1 k-point): 9 s on 16 vCPUs (AMD EPYC).", "HSE06 single point, 4 runs (cell with vacuum): from 3.2 min (36 atoms, 6 k-points) to 64 min (72 atoms, 4 k-points) on 16 vCPUs (AMD EPYC), summing to 82 min.", "Together these used 29 vCPU-hours.", "These runs were for 4 cuts of its faces together."]}}